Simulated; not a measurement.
{"formula": "LaAgOSe", "space_group": "P4/nmm", "property": "refractive index and optical absorption", "method": {"name": "r²SCAN by independent particles, moved to HSE06's gap, without excitons, local fields, phonons or spin–orbit coupling", "program": "dft", "known_error": "In our tests on 54 crystals with direct gaps over 1.2 eV, it missed the refractive index measured below the gap by 3% on average, while Abbe numbers were about a quarter too high, and absorption near the edge was often only half the measured."}, "notes": ["r²SCAN misplaces the f levels of La, so the transitions from or to them are unreliable.", "The onsets share the error of HSE06's gap. In our tests on 80 compounds of Cu or Ag, HSE06 missed the measured gap by 0.35 eV on average, and was usually too narrow.", "The remaining notes are on the crystal's structure and ground state.", "r²SCAN puts Cu's and Ag's filled d levels too high, so such a compound's gap is typically 0.6 to 1.1 eV too narrow, and can close."], "caution": "Some of these results are doubtful; see the notes after them.", "values": {"refractive_index_at_long_wavelengths": 2.56, "electronic_permittivity": 6.54, "refractive_index_at_589_nm": 2.79, "refractive_index_at_589_nm_by_polarisation": {"across c": 2.8, "along c": 2.77}, "birefringence_at_long_wavelengths": 0.022, "birefringence_at_589_nm": 0.027, "abbe_number": null, "onset_of_direct_absorption_at_1_per_μm_eV": 2.22, "onset_above_band_gap_eV": 0.05, "onset_of_direct_absorption_at_10_per_μm_eV": 3.23, "direct_absorption_at_589_nm_per_μm": 0, "efficiency_of_an_ideal_solar_cell_0.5_μm_thick_by_direct_absorption_percent": 17.0}, "structure": {"origin_choice": 2, "cell": {"a": 4.129, "c": 9.42}, "sites": [["Ag", "2a", 0.75, 0.25, 0], ["La", "2c", 0.25, 0.25, 0.3718], ["O", "2b", 0.75, 0.25, 0.5], ["Se", "2c", 0.25, 0.25, 0.8036]], "relaxed_in": "r²SCAN", "starting_structure": "a calculated one from the Open Quantum Materials Database"}, "ground_state": {"method": "r²SCAN", "program": "dft", "energy_above_hull_meV_per_atom": 0, "magnetic_order": "none"}, "notes_on_the_results": {"notes": ["Every transition is moved up by 0.50 eV, which makes the least direct gap 2.17 eV, as in HSE06. That is also its band gap.", "The transition across r²SCAN's least direct gap, at Γ, is allowed: its Kane energy 2|p|²/m is 2.64 eV, as a mean over polarisations (4.0 across c and 0.00 along c). That is summed over the 2 transitions within about 0.03 eV of the lowest.", "Some polarisation reaches 1 per μm at 2.20 eV, and at 2.84 eV all of them do, a spread of 0.64 eV. By axis, it is first reached at 2.20 eV across c and 2.84 eV along c.", "Up to 9 eV, the mean ε₂, smoothed by 0.1 eV, has peaks of 8.4 at 5.0 eV and 8.5 at 7.6 eV.", "The mean index rises by 0.1772 from 656 to 486 nm, for an Abbe number of 10.1, which doesn't count, since the crystal absorbs at or near those wavelengths.", "Sunlight (AM1.5G) offers 11.1 mA/cm² above the band gap of 2.17 eV, of which a film 500 nm thick on a mirror, with no reflection at its front, absorbs 9.9. With only the radiative loss of a perfect absorber with that gap, a film's efficiency would be 17.0%.", "Spin–orbit coupling, which is left out, narrows the band gap by 0.09 eV, and may move the onsets by as much. The absorption at 589 nm could then be much stronger.", "The remaining notes are on the crystal's structure and ground state.", "The crystal's relaxation began in space group Pcca with 16 atoms in the primitive cell, and ended within 0.03 Å of the higher symmetry of space group P4/nmm."]}, "run_times": {"this_property": ["HSE06 single point (8 atoms, 64 k-points): 11 s on 16 vCPUs (AMD EPYC).", "r²SCAN single point with independent-particle optics (8 atoms, 100 k-points, 50-point k-mesh for the optics, 108 bands, k·p interpolation between the k-points): 45 s on 4 vCPUs (AMD EPYC).", "r²SCAN single point with independent-particle optics (8 atoms, 100 k-points, 1 k-point for the optics, 38 empty bands): 9 s on 4 vCPUs (AMD EPYC).", "Together these used 6.5 vCPU-minutes."]}}